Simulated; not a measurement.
{"formula": "NaMgSbCl6", "space_group": "P-31c", "property": "refractive index and optical absorption", "method": {"name": "r²SCAN+rVV10 by independent particles, moved to HSE06's gap, without excitons, local fields, phonons or spin–orbit coupling", "program": "dft", "known_error": "In our tests on 54 crystals with direct gaps over 1.2 eV, it missed the refractive index measured below the gap by 3% on average, while Abbe numbers were about a quarter too high, and absorption near the edge was often only half the measured."}, "notes": ["If p, d or f levels of Sb form a band edge, spin–orbit coupling mixes them, which can brighten a weak or forbidden transition, though not one that parity forbids, and can shrink the spread between polarisations.", "The onsets rest on HSE06's gap, which is too narrow in such halides, and leave out excitons, which lower a real edge and so take back part of that error. In our tests on five, that gap lay from 1.5 eV under the measured edge of absorption to 0.3 above it.", "The remaining notes are on the crystal's structure and ground state.", "The gap of a halide in r²SCAN+rVV10 is typically 25 to 35% too narrow, by our tests.", "With spin–orbit coupling a gap in r²SCAN+rVV10 is usually too narrow, so it needn't be nearer the real one than the gap without."], "caution": "Some of these results are doubtful; see the notes after them.", "structure": {"cell": {"a": 6.594, "c": 12.022}, "sites": [["Na", "2b", 0, 0, 0], ["Mg", "2c", "1/3", "2/3", 0.25], ["Sb", "2d", "2/3", "1/3", 0.25], ["Cl", "12i", 0.0187, 0.3621, 0.1296]], "relaxed_in": "r²SCAN+rVV10", "starting_structure": "a calculated one from the Alexandria database"}, "values": {"refractive_index_at_long_wavelengths": 1.93, "electronic_permittivity": 3.74, "refractive_index_at_589_nm": 2.0, "refractive_index_at_589_nm_by_polarisation": {"across c": 2.02, "along c": 1.97}, "birefringence_at_long_wavelengths": 0.052, "birefringence_at_589_nm": 0.056, "abbe_number": 18, "onset_of_direct_absorption_at_1_per_μm_eV": 4.35, "onset_above_band_gap_eV": 0.11, "onset_of_direct_absorption_at_10_per_μm_eV": 4.4, "direct_absorption_at_589_nm_per_μm": 0, "efficiency_of_an_ideal_solar_cell_0.5_μm_thick_by_direct_absorption_percent": 0.0}, "ground_state": {"method": "r²SCAN+rVV10", "program": "dft", "energy_above_hull_meV_per_atom": 27, "magnetic_order": "none"}, "notes_on_the_results": {"notes": ["Every transition is moved up by 0.56 eV, which makes the least direct gap 4.35 eV, as in HSE06. The band gap in HSE06 is 4.24 eV, and without phonons nothing is absorbed between the two.", "The transition across r²SCAN+rVV10's least direct gap, at Γ, is weak: its Kane energy 2|p|²/m is 0.99 eV, as a mean over polarisations (0.00 across c and 3.0 along c). The first transition at that point whose mean Kane energy is 1 eV or more lies 0.69 eV higher. But absorption is strong just above that gap, so the transition across the least direct gap doesn't describe the edge.", "Some polarisation reaches 1 per μm at 4.35 eV, and at 4.44 eV all of them do, a spread of 0.09 eV. By axis, it is first reached at 4.44 eV across c and 4.35 eV along c.", "Up to 11 eV, the mean ε₂, smoothed by 0.1 eV, has peaks of 8.7 at 4.8 eV and 7.1 at 6.5 eV.", "Spin–orbit coupling, which is left out, narrows the least direct gap by 0.14 eV, and may move the onsets by as much."]}, "run_times": {"this_property": ["HSE06 single point with band energies (18 atoms, 18 k-points, bands at 3 k-points): 25 s on 16 vCPUs (Intel Xeon).", "r²SCAN+rVV10 single point with independent-particle optics (18 atoms, 48 k-points, 159 bands, k·p interpolation between the k-points): 62 s on 4 vCPUs (Intel Xeon).", "r²SCAN+rVV10 single point with independent-particle optics (18 atoms, 48 k-points, 1 k-point for the optics, 42 empty bands): 36 s on 4 vCPUs (Intel Xeon).", "Together these used 13 vCPU-minutes."]}}